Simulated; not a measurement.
{"formula": "Ba2ZnS2F2", "space_group": "P-4m2", "property": "band gap", "method": {"name": "HSE06, without phonons or spin–orbit coupling, but for the values that name the coupling", "program": "dft", "known_error": "In our tests on 150 semiconductors to which it gave 1 to 4 eV, HSE06 missed the measured gap by 0.3 eV on average, and was up to about 1 eV too narrow in ionic ones."}, "values": {"band_gap_eV": 3.3, "gap_type": "direct", "valence_top_at": "Γ", "conduction_bottom_at": "Γ", "least_direct_gap_eV": 3.3, "band_gap_with_spin_orbit_eV": 3.27}, "structure": {"cell": {"a": 4.097, "c": 9.028}, "sites": [["Ba", "2g", 0, 0.5, 0.3204], ["Zn", "1a", 0, 0, 0], ["S", "2g", 0, 0.5, 0.8559], ["F", "1c", 0.5, 0.5, 0.5], ["F", "1d", 0, 0, 0.5]], "relaxed_in": "r²SCAN", "starting_structure": "a calculated one from the Open Quantum Materials Database"}, "ground_state": {"method": "r²SCAN", "program": "dft", "energy_above_hull_meV_per_atom": 52, "band_gap_eV": 2.67, "magnetic_order": "none"}, "notes_on_the_results": {"notes": ["The gap with spin–orbit coupling is HSE06's, less the 0.03 eV that the coupling takes from the gap in r²SCAN on this structure."]}, "run_times": {"this_property": ["HSE06 single point (7 atoms, 64 k-points): 11 s on 16 vCPUs (AMD EPYC).", "r²SCAN+SOC single point with band energies (7 atoms, 64 k-points, with a search for the band edges over many further k-points): 14 s on 16 vCPUs (AMD EPYC).", "Together these used 6.7 vCPU-minutes.", "Of these, the runs added for a study of the band edges with spin–orbit coupling (methods run: r²SCAN+SOC) used 3.7 vCPU-minutes.", "A calculation may also rest on runs that weren't added for it."]}}